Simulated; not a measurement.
{"formula": "Sc2Mg3Cu4", "space_group": "P-3m1", "property": "relaxed structure and formation energy", "method": {"name": "r²SCAN", "program": "dft", "known_error": "On alloys and other crystals with few anions or none in our tests, it missed measured formation enthalpies by 0.05 eV per atom and volumes by 1.5% on average. Its competing phases and elements may have used any of our builds. Put on one zero, their energies agreed within 0.13 meV per atom in nine of ten, but about one magnetic run in fifty ended in another state."}, "notes": ["A learned potential took the relaxation's first steps, and DFT finished it. No distortion of lower symmetry was looked for, except any that an order of spins or orbitals brings, so the crystal may be unstable against one.", "The hull is built from a list of measured and predicted phases of these elements, in the same method. Most of those were relaxed by a learned potential and then loosely by DFT, which in a few left the potential's cell as it was.", "In our tests the cohesive energies of 22 transition metals missed by 0.4 eV per atom on average, and a compound carries its elements' errors in proportion.", "The states at the Fermi level are averaged over about 0.1 eV.", "A label such as Mg1 counts that element's sites, in the structure's order.", "The formation energy is relative to hcp Sc (ferromagnetic in r²SCAN, unlike the real metal; the moments lower that metal by about 40 meV per Sc atom), hcp Mg and fcc Cu.", "Our list of phases has no other structure of this formula, so none was compared."], "values": {"formation_energy_eV_per_atom": -0.139, "energy_above_hull_meV_per_atom": 47, "cohesive_energy_eV_per_atom": 3.34, "band_gap_eV": 0.0, "states_at_fermi_level_per_eV_per_atom": 0.56, "unenhanced_sommerfeld_coefficient_mJ_per_K2_per_mol_of_atoms": 1.32, "density_g_per_cm3": 4.62, "volume_Å3_per_atom": 16.66, "magnetic_order": "none", "dimensions_of_bonding": 3, "is_polar": false, "nearest_neighbours_Å": {"Cu–Cu": 2.47, "Sc–Cu": 2.64, "Mg–Cu": 2.67}, "neighbours": {"Sc": "7 Cu (1 at 2.64, 3 at 2.77 and 3 at 2.88 Å) and 7 Mg (1 at 3.14 and 6 at 3.16 Å)", "Mg1": "8 Cu (6 at 2.75 and 2 at 3.01 Å) and 6 Sc at 3.16 Å", "Mg2": "4 Cu (3 at 2.67 and 1 at 2.70 Å), 3 Mg at 2.94 Å and 4 Sc (1 at 3.14 and 3 at 3.16 Å)", "Cu1": "1 Cu at 2.47 Å, 4 Mg (3 at 2.67 and 1 at 3.01 Å) and 3 Sc at 2.88 Å", "Cu2": "4 Sc (1 at 2.64 and 3 at 2.77 Å), 4 Mg (1 at 2.70 and 3 at 2.75 Å) and 3 Cu at 3.12 Å"}, "lowest_mixture_of_other_formulas": [{"formula": "ScMgCu4", "space_group": "F-43m", "share_of_atoms": 0.444, "formation_energy_eV_per_atom": -0.226, "structure_is_by_analogy": true}, {"formula": "ScMg4Cu", "space_group": "Cmmm", "share_of_atoms": 0.318, "formation_energy_eV_per_atom": -0.1, "structure_is_by_analogy": true}, {"formula": "Sc2MgCu2", "space_group": "P4/mbm", "share_of_atoms": 0.238, "formation_energy_eV_per_atom": -0.224, "structure_is_by_analogy": true}], "energy_above_that_mixture_meV_per_atom": 47}, "structure": {"cell": {"a": 4.517, "c": 8.485}, "sites": [["Sc", "2d", "1/3", "2/3", 0.2099], ["Mg", "1a", 0, 0, 0], ["Mg", "2d", "1/3", "2/3", 0.5805], ["Cu", "2c", 0, 0, 0.3543], ["Cu", "2d", "1/3", "2/3", 0.8987]], "relaxed_in": "r²SCAN", "before_relaxation": {"source": "a calculated one from the Alexandria database", "space_group": "P-3m1", "cell": {"a": 4.549, "c": 8.554}, "sites": [["Sc", "2d", "1/3", "2/3", 0.2107], ["Mg", "1a", 0, 0, 0], ["Mg", "2d", "1/3", "2/3", 0.5809], ["Cu", "2c", 0, 0, 0.3522], ["Cu", "2d", "1/3", "2/3", 0.8981]]}}, "notes_on_the_results": {"notes": ["No lower state came from starting with parallel or opposed spins."]}, "run_times": {"relaxation_and_ground_state": ["The learned potential PET-MAD, first guess at the structure, which DFT may not use (9 atoms): 15 s on 4 vCPUs (AMD EPYC).", "r²SCAN single point, 8 runs (9 atoms): from 7 s (243 k-points, light settings) to 22 s (243 k-points, spin-polarised, light settings) on 4 vCPUs (AMD EPYC), summing to 1.7 min.", "r²SCAN single point, 4 runs (18 atoms, 144 k-points, spin-polarised, light settings): 11 to 22 s each on 16 vCPUs (AMD EPYC), summing to 64 s.", "r²SCAN relaxation (9 atoms, 320 k-points, 5 steps): 9 s on 16 vCPUs (AMD EPYC).", "r²SCAN single point with band energies (9 atoms, 375 k-points, bands at 208 k-points): 9 s on 16 vCPUs (AMD EPYC).", "Together these used 30 vCPU-minutes."]}}